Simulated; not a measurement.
{"material": "amorphous SiO₂/largely crystalline HfO₂ with an oxide layer of 75% Hg and 25% Ta", "family": "dipole layers between amorphous silica and largely crystalline hafnia", "design": {"dopant": "Hg", "codopant": "Ta", "share": 25}, "added_cations_1e14_per_cm2": {"Hg": 5.44, "Ta": 1.81}, "method": "Learned potentials made this structure. NEP89 quenched the two films, and PET-MAD relaxed them, and then, with every mass set to 25 u, melted the middle of the stack at 5000 K, held it at 3200 K for 4.5 ps, cooled it to 1400 K in 9 ps and then to 100 K, and relaxed it. r²SCAN at 500 eV (PAW, Γ point, dipole correction) then relaxed it for up to 12 steps, towards 0.12 eV/Å. Atoms tagged 0 stayed where the potentials put them, and those tagged 2 moved as one body. The undoped stacks' and crystalline oxides' values were calculated beforehand in the DFT code, with the same PAW files. A threshold shift is the vacuum step of a blank, which is the same stack with a layer of HfO₂, less this stack's.", "check_against_measurements": "This method missed its check: for six elements, differences between mean shifts were 0.32 V off, where 0.25 was allowed and predicting no change gives 0.44. That supports a large change's direction, and not its size. The other quantities are unchecked. No measured shift was compared for Hg.", "limits": "There is no silicon channel, gate metal or fixed charge, and the layer was put at the interface by hand. The potentials have no explicit long-range electrostatics. PET-MAD's energies favour large dipoles more than r²SCAN's do, so it probably exaggerates differences between layers. The slab's free faces can set its gap. The melt's height is fixed by an assumed volume for each oxide, which the added thickness mostly repeats.", "note": "This is one small glass. Its step scatters from glass to glass by 0.6 to 1.2 V, depending on the layer, so only the mean of many is a prediction. A state's shares are as the DFT code divides it among the atoms, and another division would give other shares.", "zero_of_the_shifts": "The blank only adds HfO₂ to HfO₂, which should shift nothing, yet its vacuum step lies 0.26 ± 0.05 V from that of the stack with no layer, for an unknown cause. So the zero of these shifts is unsure by about that much, and those from the blank were mostly more negative than the measured ones.", "left_out_of_the_mean_because": "the gap was under 0.2 eV", "r2SCAN": {"vacuum_step_hafnia_less_silica_eV": -1.179, "slab_gap_eV": 0.066, "highest_filled_state_shares": {"Si": 0.01, "O": 0.76, "Hf": 0.03, "Hg": 0.2, "Ta": 0.0}, "lowest_empty_state_shares": {"Si": 0.01, "O": 0.78, "Hf": 0.03, "Hg": 0.19, "Ta": 0.0}, "threshold_shift_V": -0.673, "largest_force_left_eV_per_angstrom": 0.077, "dopants": {"Hg": {"effective_coordination_number": 2.35, "oxygen_bond_angstrom": 2.109, "share_of_its_oxygens_on_Si": 0.29, "share_of_its_oxygens_on_Hf": 0.64}, "Ta": {"effective_coordination_number": 5.27, "oxygen_bond_angstrom": 1.976, "share_of_its_oxygens_on_Si": 0.0, "share_of_its_oxygens_on_Hf": 0.92}}, "Si_O_Si_bridges": 43, "oxygens_on_one_Si": 10, "O_O_bonds": 0}, "structure_from_the_learned_potentials": {"cell_angstrom": [10.5, 10.5, 29.0], "elements": "Si Si Si O O O O O Si O O O O O O O O O Si O Si O O O Si O O O O O Si O Si O O Si Si O Si Si Si O O O Si O O O Si O O Si O Si Si O O O O O O O O Si O O O Si Si O Si Si Hf O O Hf Hf O Hf O O O O O O Hf O Hf O Hf Hf O O Hf Hf O O O O Hf O O Hf O O O O Hf Hf Hf O Hf O O O O O Hf O O O O O Hf O Hf Hf O Hf O O O Hf O Hf O O O O O Hf O O O O O O O O Hg Ta O Hg Hg O O O Hg O Ta Hg O Hg", "tags": "1010001100100101101101001010101101011000111101100110110100011001010110001221222122211212222212121222111211211122111121211121212211112222212111211111111111111111111", "positions_angstrom": [[6.369, 7.802, 11.039], [5.356, 6.507, 5.722], [5.488, 1.683, 9.055], [4.18, 5.397, 5.561], [1.628, 4.806, 5.49], [1.114, 8.47, 7.656], [4.596, 2.542, 10.084], [5.301, 6.336, 14.802], [8.049, 5.33, 5.934], [6.78, 2.412, 8.387], [10.414, 2.349, 12.26], [6.089, 2.103, 5.87], [2.906, 4.525, 7.785], [2.534, 2.379, 11.719], [0.042, 10.028, 5.858], [8.46, 4.032, 11.717], [5.206, 7.639, 12.127], [6.75, 5.894, 5.129], [2.706, 5.622, 9.015], [7.28, 9.167, 11.261], [1.043, 8.726, 6.064], [5.619, 7.925, 9.584], [2.514, 9.02, 5.505], [9.442, 9.755, 8.19], [0.602, 1.895, 9.282], [4.476, 9.098, 7.408], [5.879, 0.583, 12.501], [7.927, 3.803, 6.442], [10.49, 5.253, 14.936], [8.487, 1.21, 6.639], [8.631, 5.521, 11.032], [0.917, 0.765, 10.43], [0.017, 8.71, 8.814], [9.95, 6.342, 11.533], [3.513, 2.834, 5.848], [1.201, 1.381, 11.936], [9.128, 2.598, 11.292], [0.571, 7.324, 5.404], [4.574, 1.642, 6.222], [4.758, 7.742, 8.242], [3.113, 3.108, 10.354], [9.746, 2.631, 9.774], [6.071, 0.428, 9.864], [3.288, 1.783, 15.904], [0.358, 5.767, 5.843], [1.942, 2.789, 9.274], [0.703, 8.588, 10.296], [5.62, 6.753, 7.305], [9.351, 6.058, 8.368], [3.33, 4.735, 10.282], [8.865, 5.055, 9.491], [4.083, 9.208, 5.828], [1.304, 6.081, 9.704], [9.653, 6.656, 14.932], [9.804, 0.37, 7.062], [9.485, 7.486, 9.026], [4.896, 7.964, 5.103], [0.142, 5.61, 7.463], [4.504, 1.344, 7.826], [8.108, 1.331, 11.36], [6.8, 7.616, 16.522], [0.369, 1.413, 7.766], [4.37, 0.25, 5.404], [6.788, 6.332, 15.52], [9.456, 5.36, 5.107], [1.899, 7.124, 12.139], [3.315, 7.041, 8.409], [0.828, 7.063, 10.957], [6.874, 0.253, 11.269], [8.207, 6.273, 7.254], [3.06, 4.377, 6.162], [7.349, 2.369, 6.851], [6.09, 7.85, 18.377], [9.916, 5.251, 23.841], [6.419, 8.058, 23.896], [7.938, 0.436, 19.656], [1.17, 9.209, 23.465], [9.918, 0.001, 23.842], [8.167, 3.958, 23.47], [4.854, 3.684, 17.85], [1.168, 7.739, 22.075], [1.166, 5.215, 21.883], [2.917, 5.251, 23.836], [10.035, 6.024, 20.312], [4.888, 10.12, 15.227], [2.918, 1.375, 22.366], [9.898, 0.938, 20.218], [8.17, 9.208, 23.47], [6.415, 2.808, 23.897], [6.417, 1.372, 22.372], [1.167, 3.959, 23.464], [8.165, 2.487, 22.083], [6.694, 4.173, 19.503], [2.919, 6.625, 22.366], [8.184, 5.609, 19.7], [4.676, 10.464, 21.884], [6.289, 6.553, 20.216], [2.919, 8.061, 23.892], [4.673, 5.215, 21.885], [4.668, 3.959, 23.467], [2.321, 4.197, 16.659], [3.126, 3.86, 19.717], [1.276, 0.094, 19.707], [8.168, 7.738, 22.08], [4.691, 6.402, 18.17], [6.356, 9.424, 19.628], [8.167, 5.212, 21.886], [4.579, 10.485, 19.691], [9.531, 8.456, 17.787], [0.425, 9.812, 14.643], [4.67, 7.739, 22.078], [9.916, 1.373, 22.369], [2.981, 6.282, 20.295], [4.437, 9.138, 17.808], [10.105, 2.589, 16.426], [0.918, 3.484, 18.606], [8.167, 10.463, 21.887], [0.133, 4.604, 16.967], [6.417, 5.249, 23.844], [8.229, 10.02, 17.824], [9.217, 0.531, 14.685], [1.141, 6.074, 18.094], [1.166, 10.464, 21.882], [2.918, 2.663, 18.043], [9.921, 8.06, 23.893], [6.892, 3.446, 17.6], [4.672, 9.209, 23.467], [1.166, 2.488, 22.075], [1.386, 5.042, 19.814], [9.728, 6.92, 16.541], [6.287, 1.333, 20.289], [8.125, 7.409, 18.789], [6.419, 6.622, 22.37], [4.668, 2.489, 22.077], [9.917, 6.624, 22.368], [6.418, 10.499, 23.845], [2.919, 0.001, 23.835], [4.446, 1.128, 18.036], [2.916, 2.811, 23.89], [8.841, 4.624, 18.046], [4.774, 5.029, 19.635], [2.937, 1.292, 20.28], [9.918, 2.81, 23.894], [10.322, 10.02, 16.595], [1.929, 0.778, 17.915], [10.281, 7.994, 14.234], [1.348, 0.327, 13.117], [0.3, 8.894, 19.167], [7.257, 1.938, 15.996], [2.74, 3.163, 14.398], [3.578, 10.485, 16.526], [2.906, 9.312, 19.911], [3.913, 5.372, 15.991], [2.508, 7.744, 18.476], [8.07, 6.501, 14.496], [2.195, 9.53, 15.643], [6.893, 4.893, 16.25], [2.233, 5.338, 13.122], [7.338, 6.483, 11.109], [9.033, 1.097, 16.523], [4.998, 8.764, 13.75], [8.134, 1.93, 18.263], [6.566, 1.341, 14.218]]}, "structure_after_r2SCAN": {"cell_angstrom": [10.5, 10.5, 29.0], "elements": "Si Si Si O O O O O Si O O O O O O O O O Si O Si O O O Si O O O O O Si O Si O O Si Si O Si Si Si O O O Si O O O Si O O Si O Si Si O O O O O O O O Si O O O Si Si O Si Si Hf O O Hf Hf O Hf O O O O O O Hf O Hf O Hf Hf O O Hf Hf O O O O Hf O O Hf O O O O Hf Hf Hf O Hf O O O O O Hf O O O O O Hf O Hf Hf O Hf O O O Hf O Hf O O O O O Hf O O O O O O O O Hg Ta O Hg Hg O O O Hg O Ta Hg O Hg", "tags": "1010001100100101101101001010101101011000111101100110110100011001010110001221222122211212222212121222111211211122111121211121212211112222212111211111111111111111111", "positions_angstrom": [[6.387, 7.869, 11.035], [5.356, 6.507, 5.722], [5.483, 1.705, 9.057], [4.18, 5.397, 5.561], [1.628, 4.806, 5.49], [1.114, 8.47, 7.656], [4.618, 2.614, 10.066], [5.681, 6.515, 14.837], [8.049, 5.33, 5.934], [6.78, 2.412, 8.387], [10.437, 2.428, 12.277], [6.089, 2.103, 5.87], [2.906, 4.525, 7.785], [2.551, 2.564, 11.737], [0.042, 10.028, 5.858], [8.474, 4.076, 11.73], [5.232, 7.784, 12.152], [6.75, 5.894, 5.129], [2.698, 5.64, 8.992], [7.313, 9.226, 11.252], [1.043, 8.726, 6.064], [5.615, 7.938, 9.592], [2.514, 9.02, 5.505], [9.442, 9.755, 8.19], [0.641, 1.928, 9.269], [4.476, 9.098, 7.408], [6.069, 0.676, 12.618], [7.927, 3.803, 6.442], [10.846, 5.455, 14.993], [8.487, 1.21, 6.639], [8.628, 5.569, 11.043], [0.966, 0.844, 10.468], [0.017, 8.71, 8.814], [9.966, 6.367, 11.54], [3.513, 2.834, 5.848], [1.256, 1.522, 11.94], [9.169, 2.664, 11.274], [0.571, 7.324, 5.404], [4.574, 1.642, 6.222], [4.758, 7.742, 8.242], [3.146, 3.193, 10.328], [9.817, 2.712, 9.774], [6.031, 0.486, 9.945], [3.72, 1.988, 15.947], [0.358, 5.767, 5.843], [1.993, 2.801, 9.256], [0.713, 8.602, 10.293], [5.62, 6.753, 7.305], [9.351, 6.058, 8.368], [3.354, 4.808, 10.266], [8.838, 5.086, 9.507], [4.083, 9.208, 5.828], [1.289, 6.078, 9.686], [9.997, 6.858, 14.98], [9.804, 0.37, 7.062], [9.49, 7.486, 9.03], [4.896, 7.964, 5.103], [0.142, 5.61, 7.463], [4.504, 1.344, 7.826], [8.184, 1.372, 11.301], [7.15, 7.822, 16.579], [0.369, 1.413, 7.766], [4.37, 0.25, 5.404], [7.143, 6.535, 15.585], [9.456, 5.36, 5.107], [1.939, 7.12, 12.094], [3.315, 7.041, 8.409], [0.837, 7.069, 10.932], [6.932, 0.318, 11.287], [8.207, 6.273, 7.254], [3.06, 4.377, 6.162], [7.349, 2.369, 6.851], [6.476, 8.028, 18.439], [10.317, 5.528, 23.88], [6.82, 8.335, 23.936], [8.334, 0.687, 19.71], [1.57, 9.486, 23.505], [10.319, 0.278, 23.882], [8.567, 4.235, 23.509], [5.236, 3.836, 17.925], [1.569, 8.016, 22.114], [1.567, 5.491, 21.922], [3.317, 5.528, 23.876], [10.453, 6.265, 20.31], [5.278, 10.179, 15.359], [3.319, 1.652, 22.406], [10.3, 1.2, 20.238], [8.57, 9.485, 23.509], [6.815, 3.085, 23.937], [6.818, 1.649, 22.411], [1.568, 4.236, 23.504], [8.566, 2.764, 22.123], [7.105, 4.403, 19.524], [3.319, 6.902, 22.406], [8.593, 5.835, 19.742], [5.077, 10.741, 21.924], [6.682, 6.782, 20.244], [3.319, 8.338, 23.932], [5.074, 5.492, 21.924], [5.069, 4.236, 23.506], [2.702, 4.38, 16.652], [3.52, 4.088, 19.788], [1.624, 0.36, 19.751], [8.569, 8.015, 22.12], [5.094, 6.562, 18.212], [6.753, 9.659, 19.625], [8.568, 5.488, 21.926], [5.027, 10.749, 19.752], [9.95, 8.669, 17.853], [0.719, 9.98, 14.666], [5.071, 8.016, 22.118], [10.316, 1.65, 22.409], [3.36, 6.525, 20.306], [4.695, 9.29, 17.935], [10.497, 2.767, 16.448], [1.339, 3.684, 18.634], [8.568, 10.739, 21.926], [0.489, 4.743, 17.006], [6.818, 5.526, 23.883], [8.664, 10.244, 17.908], [9.501, 0.67, 14.745], [1.607, 6.275, 18.119], [1.567, 10.741, 21.922], [3.35, 2.855, 18.093], [10.322, 8.337, 23.932], [7.266, 3.628, 17.634], [5.072, 9.486, 23.507], [1.566, 2.765, 22.115], [1.761, 5.242, 19.867], [10.109, 7.153, 16.581], [6.669, 1.581, 20.305], [8.524, 7.628, 18.824], [6.82, 6.899, 22.41], [5.069, 2.766, 22.117], [10.318, 6.9, 22.408], [6.819, 10.776, 23.885], [3.32, 0.278, 23.875], [4.876, 1.294, 18.05], [3.316, 3.088, 23.93], [9.265, 4.836, 18.091], [5.205, 5.228, 19.696], [3.338, 1.544, 20.283], [10.319, 3.087, 23.934], [10.698, 10.212, 16.634], [2.337, 0.971, 17.956], [10.63, 8.157, 14.237], [1.537, 0.52, 13.142], [0.762, 9.113, 19.204], [7.62, 2.123, 16.029], [2.899, 3.233, 14.44], [3.922, 10.668, 16.554], [3.296, 9.593, 20.051], [4.278, 5.542, 15.946], [2.929, 7.988, 18.661], [8.421, 6.687, 14.562], [2.54, 9.795, 15.613], [7.258, 5.107, 16.34], [2.233, 5.394, 13.153], [7.343, 6.541, 11.149], [9.396, 1.273, 16.572], [5.24, 8.909, 13.788], [8.531, 2.148, 18.294], [6.888, 1.471, 14.27]]}, "run_times": ["melt and quench of 2 cells with the learned potential PET-MAD, 64 runs (163 atoms): 2,090 to 4,747 s each on 4 vCPUs (AMD EPYC, Intel Xeon).", "r²SCAN relaxation, 121 runs (163 atoms): 178 to 1,068 s each on 16 vCPUs (AMD EPYC, Intel Xeon).", "HSE06 single point, 3 runs (163 atoms): 569 to 988 s each on 16 vCPUs (AMD EPYC, Intel Xeon)."]}